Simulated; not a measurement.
{"formula": "SrTiNbIr2", "space_group": "I-4m2", "property": "optical response and colour of a metal", "method": {"name": "r²SCAN", "program": "dft", "known_error": "In our tests on 21 metals, its reflectance near 633 nm missed the measured one by 4 percentage points in the median, but by 19 to 28 in copper, TiN and AuAl₂, and in an earlier test by 38 in VN."}, "notes": ["The spectrum is that of independent particles, without local fields or spin–orbit coupling. The free electrons' damping isn't calculated, but taken as 0.1 eV. The transitions between bands are smeared by 0.1 eV, and their lifetimes, which would smooth peaks and dips, are left out.", "A reflectance is a flat surface's at normal incidence, and the colour is that of its mirror reflection in daylight. They and ε are means over polarisations. The film is free-standing and has that mean ε, and the sunlight is AM1.5G. The sphere is far smaller than the wavelength, and a value for a range is a mean over photon energy. The dip is the lowest clear local minimum from 390 to 750 nm, and its place is only rough.", "The lowest plasmon is taken as the first energy at which ε₁ rises through zero with an ε₂ under 2, or under 5 if that zero is sharp. The strongest peak of energy loss can lie far higher. Over 8 eV ε₁ often grazes zero, so the plasmon can be many eV wide, and another zero could have counted. Its energy hasn't been tested against measurement."], "structure": {"cell": {"a": 4.419, "c": 10.622}, "sites": [["Sr", "2a", 0, 0, 0], ["Ti", "2c", 0, 0.5, 0.25], ["Nb", "2d", 0, 0.5, 0.75], ["Ir", "4e", 0, 0, 0.3754]], "relaxed_in": "r²SCAN", "starting_structure": "a calculated one from the Alexandria database"}, "values": {"unscreened_plasma_energy_of_free_electrons_eV": 2.91, "least_unscreened_plasma_energy_over_polarisations_eV": 2.86, "polarisation_of_plasmon_and_onset": "none, as they are those of the mean ε", "lowest_plasmon_eV": 13.28, "interband_onset_eV": null, "reflectance_percent": {"450 nm": 43, "550 nm": 43, "633 nm": 45, "650 nm": 45}, "permittivity_at_633_nm": {"ε1": 5.3, "ε2": 16}, "dip_in_reflectance": {"wavelength_nm": 570, "reflectance_percent": 42}, "interband_ε2": {"0.5 eV": 57, "0.75 eV": 40, "1 eV": 20, "1.25 eV": 14, "1.5 eV": 16, "2 eV": 15, "3 eV": 12, "5 eV": 15}, "colour_CIELAB": {"L*": 72, "a*": -2, "b*": 1, "C*": 2}, "sunlight_absorbed_by_an_opaque_piece_percent": 51, "daylight_through_a_10_nm_film_percent": 30, "width_of_hyperbolic_range_eV": 0.0, "absorption_of_a_small_sphere_in_water_um2_per_um3": {"400 to 700 nm": 14, "700 to 1350 nm": 7.1}, "mean_interband_ε2_from_800_to_2500_nm": 27}, "ground_state": {"method": "r²SCAN", "program": "dft", "energy_above_hull_meV_per_atom": 26, "magnetic_order": "none"}, "notes_on_the_results": {"notes": ["The free electrons' plasma energy is 2.91 eV (2.9 across c and 3.0 along c). The mean ε₁ first rises through zero at 1.19 eV, but with an ε₂ of 15 that is too damped to count as a plasmon. The lowest zero that is sharp, or has little loss, is the plasmon at 13.28 eV.", "Up to 8 eV, the mean ε₂ of the transitions between bands has local peaks of 18 at 1.6 eV and 16 at 4.0 eV. It is already over 1 at 0.3 eV, the lowest energy that is looked at, so no onset is given. A clear window, in which it stays under 1 just above the plasmon, is looked for only where the plasmon lies under 5 eV.", "At 633 nm, by axis, ε is 6.4 + 13i across c and 3.0 + 21i along c. Depending on the polarisation, it reflects 40% across c and 53% along c, a contrast of 12 points by the unrounded values.", "Between 0.5 and 5 eV, a small sphere of it in water absorbs with its most prominent peak at 1.20 eV, where its cross-section for each volume is 8.5 μm² per μm³ and ε is 0.11 + 12i for the polarisation that absorbs most. By 5 eV that cross-section has risen further, to 37. The sphere's plasmon needs ε₁ near −3.5 and a small ε₂.", "From 4.30 eV to 4.86 eV, ε₁ is negative for one polarisation and positive for another, and that is the widest of several such stretches. But to count as hyperbolic it has to be larger in size than ε₂ in both, and no such range is 0.05 eV wide. Within that stretch it comes nearest at 4.44 eV, where ε is 1.7 + 15i across c and −0.88 + 12i along c."]}, "run_times": {"this_property": ["r²SCAN single point with independent-particle optics (5 atoms, 576 k-points, 91 bands, k·p interpolation between the k-points): 48 s on 4 vCPUs (AMD EPYC)."]}}